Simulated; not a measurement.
{"material": "amorphous SiO₂/largely crystalline HfO₂ with an oxide layer of 75% Ca and 25% Na", "family": "dipole layers between amorphous silica and largely crystalline hafnia", "design": {"dopant": "Ca", "codopant": "Na", "share": 25}, "added_cations_1e14_per_cm2": {"Ca": 5.44, "Na": 1.81}, "method": "Learned potentials made this structure. NEP89 quenched the two films, and PET-MAD relaxed them, and then, with every mass set to 25 u, melted the middle of the stack at 5000 K, held it at 3200 K for 4.5 ps, cooled it to 1400 K in 9 ps and then to 100 K, and relaxed it. r²SCAN at 500 eV (PAW, Γ point, dipole correction) then relaxed it for up to 12 steps, towards 0.12 eV/Å. Atoms tagged 0 stayed where the potentials put them, and those tagged 2 moved as one body. The undoped stacks' and crystalline oxides' values were calculated beforehand in the DFT code, with the same PAW files. A threshold shift is the vacuum step of a blank, which is the same stack with a layer of HfO₂, less this stack's.", "check_against_measurements": "This method missed its check: for six elements, differences between mean shifts were 0.32 V off, where 0.25 was allowed and predicting no change gives 0.44. That supports a large change's direction, and not its size. The other quantities are unchecked. No measured shift was compared for Ca. No measured shift was compared for Na.", "limits": "There is no silicon channel, gate metal or fixed charge, and the layer was put at the interface by hand. The potentials have no explicit long-range electrostatics. PET-MAD's energies favour large dipoles more than r²SCAN's do, so it probably exaggerates differences between layers. The slab's free faces can set its gap. The melt's height is fixed by an assumed volume for each oxide, which the added thickness mostly repeats.", "note": "This is one small glass. Its step scatters from glass to glass by 0.6 to 1.2 V, depending on the layer, so only the mean of many is a prediction. A state's shares are as the DFT code divides it among the atoms, and another division would give other shares.", "zero_of_the_shifts": "The blank only adds HfO₂ to HfO₂, which should shift nothing, yet its vacuum step lies 0.26 ± 0.05 V from that of the stack with no layer, for an unknown cause. So the zero of these shifts is unsure by about that much, and those from the blank were mostly more negative than the measured ones.", "threshold_shift_of_all_cells_V": {"mean": -1.138, "standard_error": 0.086, "cells": 128, "mean_from_the_stack_with_no_layer": -0.874}, "r2SCAN": {"vacuum_step_hafnia_less_silica_eV": 0.802, "slab_gap_eV": 3.03, "highest_filled_state_shares": {"O": 0.93, "Si": 0.0, "Hf": 0.07, "Ca": 0.0, "Na": 0.0}, "lowest_empty_state_shares": {"O": 0.63, "Si": 0.16, "Hf": 0.03, "Ca": 0.14, "Na": 0.05}, "threshold_shift_V": -1.576, "largest_force_left_eV_per_angstrom": 0.077, "dopants": {"Ca": {"effective_coordination_number": 4.65, "oxygen_bond_angstrom": 2.313, "share_of_its_oxygens_on_Si": 0.62, "share_of_its_oxygens_on_Hf": 0.65}, "Na": {"effective_coordination_number": 3.4, "oxygen_bond_angstrom": 2.332, "share_of_its_oxygens_on_Si": 0.86, "share_of_its_oxygens_on_Hf": 0.43}}, "Si_O_Si_bridges": 39, "oxygens_on_one_Si": 18, "O_O_bonds": 0}, "structure_from_the_learned_potentials": {"cell_angstrom": [10.5, 10.5, 29.0], "elements": "O O O O O O Si O O O O Si O Si O O O O O O Si Si O O O Si O O Si Si O O Si O O O Si Si O O O Si O Si O Si O O O O O Si Si Si O O Si Si O Si O Si O Si O O O Si O O O Si O O O Hf O O O Hf Hf Hf O O O Hf Hf O O O O O O O O O O O Hf O O Hf O Hf O Hf O O Hf Hf O O Hf O O Hf Hf Hf O O O O O Hf Hf Hf O O O O O O Hf O O O Hf Hf O O Hf Hf O O Ca O Na Ca Ca O Ca Ca Ca O O O Na O O", "tags": "100011010110110101000100011010111101001101001011100110001101101100100010121122221211212212122221111112212112212121122112222121111212211211122212111111111111111", "positions_angstrom": [[9.195, 10.045, 14.631], [0.661, 9.747, 8.402], [6.392, 0.08, 6.137], [7.056, 6.276, 8.027], [7.456, 0.459, 11.374], [7.273, 3.007, 12.041], [3.548, 4.322, 8.649], [1.397, 7.396, 12.886], [1.014, 5.761, 5.779], [9.876, 8.423, 11.479], [5.491, 9.214, 11.913], [2.032, 4.522, 6.078], [5.019, 4.314, 12.076], [6.036, 0.21, 12.292], [0.21, 8.219, 6.284], [8.399, 2.152, 9.653], [8.786, 9.761, 7.127], [3.793, 5.286, 9.896], [6.623, 9.384, 8.552], [3.448, 2.837, 9.296], [7.683, 5.137, 8.958], [5.865, 0.222, 16.985], [4.848, 4.446, 7.68], [6.923, 8.059, 6.202], [3.56, 4.6, 5.426], [10.474, 5.591, 9.639], [6.668, 0.17, 13.776], [0.083, 6.417, 8.191], [1.526, 10.302, 9.66], [8.781, 2.547, 8.152], [5.176, 6.842, 11.243], [2.928, 2.631, 15.223], [0.88, 7.879, 11.468], [5.283, 7.322, 13.934], [0.452, 0.403, 6.024], [1.505, 2.662, 12.243], [10.4, 6.648, 6.581], [6.131, 1.59, 6.705], [1.512, 4.484, 16.471], [0.329, 3.966, 10.037], [1.228, 3.154, 5.629], [1.657, 2.885, 16.213], [7.602, 1.926, 7.264], [0.953, 1.858, 6.59], [0.925, 6.482, 10.555], [5.069, 4.354, 6.073], [8.856, 5.732, 9.965], [4.679, 0.641, 15.959], [8.312, 1.996, 14.825], [2.431, 1.623, 7.2], [10.278, 2.245, 7.644], [0.547, 2.6, 10.978], [8.12, 1.943, 11.215], [3.51, 1.493, 8.392], [5.62, 2.829, 5.753], [5.017, 1.381, 7.858], [5.871, 7.702, 12.481], [7.842, 0.436, 14.854], [8.871, 6.285, 6.094], [5.156, 5.305, 10.787], [0.886, 1.231, 10.115], [7.275, 6.494, 6.436], [6.454, 4.747, 9.956], [6.293, 3.808, 13.063], [2.263, 4.556, 7.69], [8.531, 4.134, 8.02], [4.904, 1.211, 11.908], [10.399, 9.663, 6.957], [6.222, 5.468, 5.681], [3.064, 0.186, 9.201], [1.771, 9.111, 10.728], [7.186, 9.444, 7.016], [7.267, 10.262, 16.235], [4.155, 10.367, 23.561], [4.166, 7.194, 19.735], [9.339, 8.291, 19.489], [9.391, 2.721, 21.56], [7.651, 7.927, 23.516], [7.657, 10.37, 23.564], [5.902, 3.968, 23.144], [6.087, 8.081, 19.284], [7.654, 1.31, 22.039], [9.353, 7.024, 17.824], [4.716, 4.926, 15.914], [4.152, 2.674, 23.511], [9.144, 3.746, 15.662], [4.157, 6.554, 22.038], [9.404, 0.19, 21.75], [9.534, 4.36, 17.653], [4.151, 5.118, 23.569], [0.597, 9.28, 19.878], [2.397, 2.714, 21.559], [0.657, 5.114, 23.574], [9.399, 7.968, 21.558], [5.906, 0.191, 21.747], [6.424, 4.317, 19.004], [4.183, 1.572, 19.948], [9.643, 2.095, 11.783], [2.265, 8.034, 19.41], [7.688, 6.701, 19.855], [0.892, 1.496, 19.885], [5.906, 9.22, 23.136], [5.9, 2.718, 21.556], [6.256, 6.128, 15.32], [7.652, 5.119, 23.573], [0.807, 0.165, 18.428], [7.008, 5.095, 13.679], [0.647, 2.672, 23.514], [9.401, 3.969, 23.148], [6.02, 2.427, 19.447], [5.906, 5.439, 21.754], [2.447, 9.628, 18.189], [7.654, 6.558, 22.044], [1.926, 4.477, 19.199], [6.204, 1.769, 17.464], [2.408, 9.216, 23.136], [0.658, 6.552, 22.041], [9.234, 8.474, 16.145], [7.875, 7.344, 15.256], [2.413, 7.963, 21.552], [7.646, 2.676, 23.516], [4.161, 7.925, 23.509], [9.405, 5.442, 21.761], [0.706, 5.557, 18.126], [4.154, 1.305, 22.036], [2.53, 2.632, 19.4], [0.6, 6.746, 19.846], [2.202, 6.869, 17.726], [1.721, 1.915, 17.537], [0.662, 7.922, 23.508], [7.408, 4.644, 16.275], [2.406, 5.436, 21.751], [9.405, 9.221, 23.141], [0.264, 7.708, 15.413], [9.74, 9.692, 17.721], [0.655, 10.363, 23.567], [7.767, 5.449, 18.167], [4.788, 2.82, 16.133], [3.999, 3.211, 17.95], [2.402, 0.188, 21.748], [0.653, 1.304, 22.041], [2.403, 3.968, 23.144], [0.284, 2.382, 15.513], [5.907, 7.967, 21.552], [0.014, 1.192, 13.705], [9.929, 4.946, 14.419], [3.485, 9.233, 16.302], [9.148, 6.859, 13.327], [8.007, 8.764, 10.363], [6.237, 6.777, 17.574], [4.131, 5.456, 18.08], [3.598, 2.56, 12.91], [1.471, 6.075, 14.67], [5.409, 9.532, 17.975], [5.553, 2.916, 14.173], [7.428, 7.6, 12.215], [4.654, 9.028, 9.694], [7.645, 9.232, 19.474], [7.555, 1.495, 19.968]]}, "structure_after_r2SCAN": {"cell_angstrom": [10.5, 10.5, 29.0], "elements": "O O O O O O Si O O O O Si O Si O O O O O O Si Si O O O Si O O Si Si O O Si O O O Si Si O O O Si O Si O Si O O O O O Si Si Si O O Si Si O Si O Si O Si O O O Si O O O Si O O O Hf O O O Hf Hf Hf O O O Hf Hf O O O O O O O O O O O Hf O O Hf O Hf O Hf O O Hf Hf O O Hf O O Hf Hf Hf O O O O O Hf Hf Hf O O O O O O Hf O O O Hf Hf O O Hf Hf O O Ca O Na Ca Ca O Ca Ca Ca O O O Na O O", "tags": "100011010110110101000100011010111101001101001011100110001101101100100010121122221211212212122221111112212112212121122112222121111212211211122212111111111111111", "positions_angstrom": [[9.275, 10.45, 14.591], [0.661, 9.747, 8.402], [6.392, 0.08, 6.137], [7.056, 6.276, 8.027], [7.461, 0.661, 11.398], [7.36, 3.244, 12.048], [3.548, 4.322, 8.649], [1.434, 7.499, 12.823], [1.014, 5.761, 5.779], [9.945, 8.52, 11.354], [5.545, 9.43, 11.915], [2.032, 4.522, 6.078], [5.109, 4.568, 12.119], [6.06, 0.431, 12.337], [0.21, 8.219, 6.284], [8.43, 2.206, 9.667], [8.786, 9.761, 7.127], [3.809, 5.321, 9.879], [6.623, 9.384, 8.552], [3.448, 2.837, 9.296], [7.683, 5.137, 8.958], [6.003, 0.707, 17.017], [4.848, 4.446, 7.68], [6.923, 8.059, 6.202], [3.56, 4.6, 5.426], [10.483, 5.594, 9.642], [6.734, 0.475, 13.801], [0.083, 6.417, 8.191], [1.532, 10.309, 9.658], [8.781, 2.547, 8.152], [5.226, 7.021, 11.148], [3.051, 3.093, 15.236], [0.926, 7.919, 11.394], [5.352, 7.548, 13.86], [0.452, 0.403, 6.024], [1.592, 2.744, 12.204], [10.4, 6.648, 6.581], [6.131, 1.59, 6.705], [1.695, 4.966, 16.5], [0.389, 3.978, 9.988], [1.228, 3.154, 5.629], [1.803, 3.368, 16.246], [7.602, 1.926, 7.264], [0.953, 1.858, 6.59], [0.938, 6.492, 10.54], [5.069, 4.354, 6.073], [8.871, 5.69, 9.963], [4.797, 1.096, 16.001], [8.428, 2.391, 14.797], [2.431, 1.623, 7.2], [10.278, 2.245, 7.644], [0.614, 2.64, 10.96], [8.164, 2.122, 11.252], [3.51, 1.493, 8.392], [5.62, 2.829, 5.753], [5.017, 1.381, 7.858], [5.93, 7.895, 12.405], [7.927, 0.836, 14.842], [8.871, 6.285, 6.094], [5.18, 5.456, 10.759], [0.886, 1.23, 10.127], [7.275, 6.494, 6.436], [6.436, 4.8, 9.938], [6.42, 4.098, 13.088], [2.263, 4.556, 7.69], [8.531, 4.134, 8.02], [4.915, 1.427, 11.976], [10.399, 9.663, 6.957], [6.222, 5.468, 5.681], [3.064, 0.186, 9.201], [1.862, 9.093, 10.658], [7.186, 9.444, 7.016], [7.388, 10.724, 16.257], [4.366, 10.941, 23.565], [4.353, 7.723, 19.733], [9.53, 8.817, 19.484], [9.602, 3.295, 21.563], [7.862, 8.501, 23.519], [7.868, 10.944, 23.568], [6.113, 4.542, 23.147], [6.282, 8.591, 19.306], [7.865, 1.884, 22.042], [9.532, 7.523, 17.806], [4.855, 5.373, 15.914], [4.364, 3.248, 23.514], [9.256, 4.167, 15.699], [4.368, 7.129, 22.041], [9.615, 0.765, 21.754], [9.698, 4.876, 17.635], [4.363, 5.692, 23.573], [0.776, 9.816, 19.884], [2.608, 3.288, 21.562], [0.868, 5.688, 23.577], [9.61, 8.542, 21.562], [6.117, 0.766, 21.75], [6.614, 4.843, 19.017], [4.383, 2.098, 19.953], [9.702, 2.229, 11.785], [2.45, 8.569, 19.416], [7.889, 7.231, 19.841], [1.091, 2.023, 19.894], [6.118, 9.794, 23.14], [6.111, 3.292, 21.559], [6.411, 6.518, 15.32], [7.863, 5.693, 23.577], [0.978, 0.683, 18.438], [7.154, 5.386, 13.679], [0.858, 3.246, 23.518], [9.612, 4.543, 23.152], [6.22, 2.953, 19.469], [6.117, 6.013, 21.757], [2.622, 10.15, 18.199], [7.865, 7.132, 22.047], [2.118, 5.005, 19.209], [6.353, 2.258, 17.471], [2.619, 9.79, 23.14], [0.869, 7.126, 22.045], [9.384, 8.905, 16.138], [8.002, 7.778, 15.228], [2.624, 8.538, 21.555], [7.858, 3.25, 23.52], [4.372, 8.499, 23.513], [9.616, 6.016, 21.765], [0.887, 6.067, 18.151], [4.365, 1.88, 22.04], [2.719, 3.151, 19.432], [0.79, 7.286, 19.835], [2.371, 7.388, 17.706], [1.918, 2.417, 17.564], [0.874, 8.497, 23.512], [7.538, 5.081, 16.295], [2.617, 6.01, 21.755], [9.616, 9.795, 23.145], [0.39, 8.185, 15.32], [9.961, 10.172, 17.659], [0.866, 10.937, 23.57], [7.936, 5.965, 18.166], [4.912, 3.275, 16.178], [4.176, 3.735, 17.975], [2.613, 0.762, 21.751], [0.864, 1.878, 22.044], [2.614, 4.542, 23.147], [0.415, 2.848, 15.585], [6.118, 8.541, 21.555], [0.115, 1.606, 13.819], [10.061, 5.361, 14.484], [3.707, 9.621, 16.391], [9.255, 7.203, 13.345], [8.058, 9.02, 10.368], [6.402, 7.267, 17.546], [4.297, 5.972, 18.085], [3.678, 2.847, 12.978], [1.636, 6.501, 14.738], [5.559, 10.024, 18.016], [5.674, 3.238, 14.209], [7.485, 7.793, 12.128], [4.663, 9.068, 9.746], [7.842, 9.752, 19.441], [7.767, 2.045, 19.955]]}, "run_times": ["melt and quench of 2 cells with the learned potential PET-MAD, 64 runs (159 atoms): 2,047 to 5,089 s each on 4 vCPUs (AMD EPYC, Intel Xeon).", "r²SCAN relaxation, 128 runs (159 atoms): 94 to 1,174 s each on 16 vCPUs (AMD EPYC, Intel Xeon).", "HSE06 single point, 4 runs (159 atoms): 416 to 817 s each on 16 vCPUs (AMD EPYC, Intel Xeon)."]}